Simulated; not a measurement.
{"formula": "K2FeO3", "space_group": "C2/c", "property": "band gap", "method": {"name": "HSE06, without phonons or spin–orbit coupling", "program": "dft", "known_error": "In our tests on 44 magnetic insulators of 3d metals, HSE06 missed the measured gap, mostly an edge of absorption, by 0.7 eV on average, and was usually too wide."}, "notes": ["Coordinates of k are in the reciprocal axes of the conventional cell.", "The remaining notes are on the crystal's structure and ground state.", "r²SCAN+U can choose the wrong magnetic order, or give one to a crystal that really has none."], "structure": {"cell": {"a": 9.822, "b": 7.094, "c": 5.26, "beta": 91.3}, "sites": [["K", "8f", 0.1584, 0.1456, 0.2296], ["Fe", "4e", 0, 0.5808, 0.25], ["O", "4e", 0, 0.8331, 0.25], ["O", "8f", 0.1234, 0.4611, 0.4966]], "relaxed_in": "r²SCAN+U (U = 2.5 eV on Fe)", "starting_structure": "a calculated one from the Alexandria database"}, "values": {"band_gap_eV": 2.25, "gap_type": "direct", "valence_top_at": "zone-boundary point k = (0.5, 0.5, −0.5)", "conduction_bottom_at": "zone-boundary point k = (0.5, 0.5, −0.5)", "least_direct_gap_eV": 2.25, "sizes_of_the_largest_moments_within_atomic_spheres_μB": {"Fe": 3.1, "O": 0.25}}, "ground_state": {"method": "r²SCAN+U", "program": "dft", "energy_above_hull_meV_per_atom": 13, "band_gap_eV": 1.08, "magnetic_order": "antiferromagnetic"}, "run_times": {"this_property": ["HSE06 single point with band energies (12 atoms, 36 k-points, bands at 4 k-points, spin-polarised): 55 s on 16 vCPUs (Intel Xeon)."]}}